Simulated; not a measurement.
{"formula": "La2Rh3Au4", "space_group": "Fmmm", "property": "dilute substitutional solute", "of": {"solute": "Cu"}, "method": {"name": "r²SCAN supercell, relaxed in a fixed cell and corrected for its strain", "program": "dft", "known_error": "In pure non-magnetic metals, plain r²SCAN missed 22 measured heats of solution by 0.13 eV on average and up to 0.5, 32 changes of volume by 0.6 Å³ and up to 3.8, with transition metals' the worst, and 18 bindings with a vacancy by 0.07 eV and up to 0.2, and all three heats at saturation were 0.3 to 0.7 eV too high; no compound was checked; no magnet was checked in this functional."}, "notes": ["One atom of Cu took the place of one of Rh or Au or La in a ferromagnetic supercell of 54 atoms that repeats every 9.3 Å, and the atoms were relaxed in the fixed cell. Each of four unlike sites was calculated.", "An element's sites are numbered in the order in which the structure lists them.", "The values leave out spin–orbit coupling.", "The remaining notes are on the crystal's structure and ground state.", "The magnetic orders were compared without spin–orbit coupling, which is strong on Rh, and can change which is lowest.", "r²SCAN can give a metal moments that are too large, or that the real one lacks, and can choose the wrong order."], "caution": "The crystal's structure or ground state is in some doubt; see the notes after the results.", "values": {"replaces": "Rh", "site": ["Rh", "8e", 0.25, 0.25, 0], "heat_of_solution_from_its_element_eV": -0.18, "chemical_potential_of_the_replaced_atom_for_that_heat_from_its_element_eV": -0.08, "heat_of_solution_at_saturation_eV": -0.18, "change_of_volume_Å3_per_solute_atom": -3.0}, "structure": {"cell": {"a": 5.435, "b": 9.311, "c": 13.928}, "sites": [["La", "8i", 0, 0, 0.3745], ["Rh", "4a", 0, 0, 0], ["Rh", "8e", 0.25, 0.25, 0], ["Au", "16m", 0, 0.1625, 0.1686]], "relaxed_in": "r²SCAN", "starting_structure": "a guess, made by putting other elements into another crystal's structure, and relaxing or resizing it with learned potentials"}, "ground_state": {"method": "r²SCAN", "program": "dft", "energy_above_hull_meV_per_atom": 0, "magnetic_order": "ferromagnetic", "kind_of_order_is_decided_in_this_method": false}, "notes_on_the_results": {"notes": ["Its heat of solution on Rh2 is −0.18 eV, counted from fcc Cu (space group Fm-3m), so dissolving it gives off heat. That is for the growth of the host that favours the solute most, with a chemical potential, counted from the element at 0 K, of −0.08 eV for Rh, in equilibrium with solid LaAu₃ from our own calculations and solid LaRh₂ from the Materials Project. The heat would be 0.16 eV on Rh1, 0.36 eV on Au and 1.82 eV on La, in the growth that favours each. So those differences needn't be site preferences. The Cu prefers the site of Rh2 to that of Au by 0.54 eV where the host is grown poorest in Rh or Au or La. None of the compounds of Cu that were calculated would form first in that growth, so the heat at saturation is the same. With little or no cost even then, it may dissolve far beyond the dilute limit, or form a compound that isn't listed.", "With the Cu on Rh2, relaxing moves the nearest atoms: 4 Rh by 0.06 Å inwards; 4 Au by 0.06 Å inwards; 4 La by 0.05 Å outwards. The Cu stays on the site, and as nearest neighbours has 4 Rh at 2.63 to 2.67 Å, 4 Au at 2.77 Å and 4 La at 3.26 Å. By the cell's stress and the host's bulk modulus, each atom of Cu would shrink the crystal by 3.0 Å³, or 15% of a mean atom's volume. The Cu has next to no moment. It changes the crystal's net moment by −2.55 μB.", "On Rh1 the Cu would change the volume by −2.6 Å³, and has 4 Rh at 2.63 Å, 4 Au at 2.78 Å and 4 La at 3.25 Å. On Au it would change the volume by −4.0 Å³, and has 3 Rh at 2.64 to 2.67 Å, 4 Au at 2.73 to 3.05 Å and 4 La at 3.15 to 3.42 Å. On La it would change the volume by −9.0 Å³, ends 0.75 Å off the site, and has 8 Au at 2.64 to 2.96 Å.", "No site between the atoms was calculated. Each cell was relaxed again after the Cu had been pushed 0.3 Å off its place, so that no symmetry could hold it. That gained no more than 0.02 eV. A lower form may still have been missed. Zero-point motion and the entropy of vibrations are left out.", "The remaining notes are on the crystal's structure and ground state.", "The magnetic order is undecided, since the lowest states are too close to rank with confidence."]}, "run_times": {"this_property": ["Choice of a supercell: 2 s on 16 vCPUs (Intel Xeon).", "r²SCAN single point, 15 runs (spin-polarised): from 77 s (9 atoms, 960 k-points) to 15 min (54 atoms, 160 k-points) on 16 vCPUs, summing to 61 min.", "r²SCAN relaxation in a fixed cell, 12 runs (54 atoms, 3×3×3 k-mesh, spin-polarised): from 71 s (6 steps) to 9.4 min (5 steps) on 16 vCPUs, summing to 63 min.", "Together these used 33 vCPU-hours.", "Its runs, timed or not, include those on the perfect crystal, but not any shared ones behind its elements' energies and its competing phases."]}}